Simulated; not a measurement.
{"formula": "C15H14ClCuN3O6", "space_group": "P-1", "property": "orbital make-up of the electronic states", "method": {"name": "r²SCAN+rVV10, with Löwdin's projections of the states", "program": "our DFT code", "known_error": "In our tests on 61 crystals, our DFT code and VASP agreed within 0.05 eV on a centre and 1 point on a share nine times in ten, but another choice of orbitals often changes a share by 10 to 60% of itself, and typically moves a centre by 0.1 eV, or by 0.3 for an early metal's d and 0.7 for a metal's p."}, "notes": ["Our DFT code projects the states on free atoms' orbitals, made orthogonal by Löwdin's method, and our own script averages over energy, so counts and shares are approximate.", "A shell's centre is the mean energy of the middle 80% of its filled states, over all its element's atoms, and its marks are the means around their 10% and 90% points. Its count includes its share of the bonds, so a formally empty shell has one too.", "Energies are from the valence-band top, and states are counted down to −12 eV. A shell may have gaps between its marks, so its centre is a mean and needn't be a level. Weight in a distant band can pull a mark far out, and the centre too.", "The shares of the highest filled and the lowest empty state are means over any states that are degenerate with them. Those within 0.3 eV can differ, since a flatter band nearby can outweigh that state.", "The rest of the states lies in shells that aren't named, such as most elements' outer s, or in no orbital, as between the atoms. Most metals' empty p shells aren't projected on, so their neighbours' counts and shares take in part of that weight.", "The remaining notes are on the crystal's structure and ground state.", "Without a U, the gap in r²SCAN+rVV10 of a compound with moments on an open d shell can be several times too narrow.", "r²SCAN+rVV10 can choose the wrong magnetic order, or give one to a crystal that really has none."], "caution": "Some of these results are doubtful; see the notes after them.", "values": {"filled_shells": {"N 2p": {"electrons_per_atom": 2.8, "centre_eV": -6.65, "lower_mark_eV": -10.6, "upper_mark_eV": -1.6}, "H 1s": {"electrons_per_atom": 0.6, "centre_eV": -5.83, "lower_mark_eV": -10.1, "upper_mark_eV": -3.0}, "Cu 3d": {"electrons_per_atom": 9.2, "centre_eV": -2.42, "lower_mark_eV": -4.9, "upper_mark_eV": -0.8}, "C 2p": {"electrons_per_atom": 2.7, "centre_eV": -5.04, "lower_mark_eV": -9.4, "upper_mark_eV": -1.2}, "O 2p": {"electrons_per_atom": 4.6, "centre_eV": -3.95, "lower_mark_eV": -8.4, "upper_mark_eV": -0.9}, "Cl 3p": {"electrons_per_atom": 5.1, "centre_eV": -3.35, "lower_mark_eV": -6.7, "upper_mark_eV": -1.7}}, "shares_within_0.3_eV_of_the_valence_band_top_percent": {"C 2p": 47, "O 2p": 23, "Cu 3d": 10, "N 2p": 9, "Cl 3p": 8, "H 1s": 1, "the rest": 2}, "shares_within_0.3_eV_of_the_conduction_band_bottom_percent": {"Cu 3d": 60, "O 2p": 20, "N 2p": 8, "C 2p": 3, "H 1s": 2, "the rest": 7}, "shares_of_the_highest_filled_state_percent": {"C 2p": 47, "O 2p": 20, "N 2p": 13, "Cl 3p": 9, "Cu 3d": 8, "the rest": 2}, "shares_of_the_lowest_empty_state_percent": {"Cu 3d": 61, "O 2p": 20, "N 2p": 7, "C 2p": 3, "H 1s": 1, "the rest": 7}}, "structure": {"cell": {"a": 7.171, "b": 10.492, "c": 10.961, "alpha": 102.46, "beta": 96.41, "gamma": 100.61}, "sites": [["N", "2i", 0.1397, 0.0442, 0.1409], ["N", "2i", 0.2186, 0.7557, 0.8442], ["N", "2i", 0.234, 0.6915, 0.9396], ["H", "2i", -0.0014, 0.7504, 0.0059], ["H", "2i", 0.0364, 0.8968, 0.4501], ["H", "2i", 0.0493, 0.8326, 0.6537], ["H", "2i", 0.0724, 0.4597, 0.399], ["H", "2i", 0.1313, 0.2958, 0.8308], ["H", "2i", 0.1032, 0.8015, 0.8333], ["H", "2i", 0.2733, 0.0825, 0.7682], ["H", "2i", 0.3071, 0.893, 0.3319], ["H", "2i", 0.3243, 0.4273, 0.2687], ["H", "2i", 0.2931, 0.1475, -0.0078], ["H", "2i", 0.3864, 0.2437, 0.3793], ["H", "2i", 0.4, 0.1747, 0.5817], ["H", "2i", 0.4668, 0.2228, 0.7902], ["H", "2i", 0.5006, 0.087, 0.8571], ["Cu", "2i", 0.4483, 0.606, 0.9368], ["C", "2i", 0.0328, 0.3571, 0.808], ["C", "2i", 0.0478, 0.4176, 0.7091], ["C", "2i", 0.0823, 0.5058, 0.3198], ["C", "2i", 0.1108, 0.6948, 0.017], ["C", "2i", 0.1129, 0.6273, 0.1174], ["C", "2i", 0.1632, 0.8672, 0.4885], ["C", "2i", 0.1704, 0.8302, 0.6028], ["C", "2i", 0.2251, 0.4881, 0.2469], ["C", "2i", 0.2444, 0.5464, 0.1438], ["C", "2i", 0.3162, 0.8641, 0.4212], ["C", "2i", 0.3331, 0.7887, 0.6495], ["C", "2i", 0.3459, 0.7394, 0.7645], ["C", "2i", 0.3975, 0.1468, 0.8341], ["C", "2i", 0.4789, 0.825, 0.4689], ["C", "2i", 0.4877, 0.7868, 0.5822], ["O", "2i", 0.0753, 0.9656, 0.203], ["O", "2i", 0.1176, 0.1636, 0.1657], ["O", "2i", 0.2306, 0.0081, 0.0521], ["O", "2i", 0.3379, 0.215, 0.9457], ["O", "2i", 0.3827, 0.525, 0.0748], ["O", "2i", 0.4745, 0.6771, 0.7888], ["Cl", "2i", 0.2292, 0.396, 0.6185]], "relaxed_in": "r²SCAN+rVV10", "starting_structure": "a measured one from the Crystallography Open Database"}, "ground_state": {"method": "r²SCAN+rVV10", "program": "our DFT code", "energy_above_hull_meV_per_atom": 374, "magnetic_order": "antiferromagnetic"}, "notes_on_the_results": {"notes": ["What a shell has below the lowest energy that is counted, as in the 2s bands of N, O and F, is left out, so its count can be short. That limit may run through a band here, so the marks and centres of N 2p and H 1s may depend on it.", "The remaining notes are on the crystal's structure and ground state.", "Its volume ends 7% smaller than in the measured structure from which it began. The calculation leaves out thermal and zero-point expansion."]}, "run_times": {"this_property": ["Our DFT code, r²SCAN+rVV10 single point with density of states (80 atoms, 36 k-points, 288-point k-mesh for the density of states, spin-polarised): 55 min on 16 vCPUs (Intel Xeon)."]}}